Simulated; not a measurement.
{"formula": "Y3Pd2Sn3", "space_group": "P-62m", "property": "plasma frequency and Fermi velocity", "method": {"name": "r²SCAN", "program": "The DFT code and BoltzTraP2 26.3.1", "known_error": "In our tests on 28 metals, its plasma frequencies missed the measured ones by 13% in the median and were mostly too high, most of all in the magnets Fe and FeSn, at 1.7 and 2.6 times the measured."}, "notes": ["BoltzTraP2 interpolated the bands from 120 irreducible k-points. The sums over the Fermi surface are at 300 K, without spin–orbit coupling. The plasma frequency is Drude's, unscreened. All electrons are taken to have one mean free path λ, which isn't calculated. Correlations that make electrons heavier are left out."], "caution": "The crystal's structure or ground state is in some doubt; see the notes after the results.", "values": {"plasma_frequency_eV": 4.16, "rms_fermi_velocity_1e5_m_per_s": 5.76, "resistivity_times_mean_free_path_1e-16_ohm_m2": 17.1, "lowest_plasma_frequency_eV": 3.23, "highest_plasma_frequency_eV": 5.58, "resistivity_times_mean_free_path_along_best_axis_1e-16_ohm_m2": 10.5, "resistivity_times_mean_free_path_along_worst_axis_1e-16_ohm_m2": 25.1}, "structure": {"cell": {"a": 7.613, "c": 3.747}, "sites": [["Y", "3f", 0.399, 0, 0], ["Pd", "2d", "1/3", "2/3", 0.5], ["Sn", "3g", 0.7471, 0, 0.5]], "relaxed_in": "r²SCAN", "starting_structure": "a calculated one from the Alexandria database"}, "ground_state": {"method": "r²SCAN", "program": "dft", "energy_above_hull_meV_per_atom": 77, "magnetic_order": "none"}, "notes_on_the_results": {"notes": ["The plasma frequency is 3.23 eV in the ab plane and 5.58 along c, with a root mean square of 4.16. On their own k-mesh, these sums have 0.47 states per eV and atom at the Fermi level.", "The resistivity times λ is 25.1 × 10⁻¹⁶ Ω m² in the ab plane and 10.5 along c, with a harmonic mean of 17.1.", "The remaining notes are on the crystal's structure and ground state.", "Another structure of this formula, one built by analogy with a form of Y₃Pd₂Si₃, in space group Cmcm, lies 70 meV per atom below the crystal."]}, "run_times": {"this_property": ["r²SCAN single point with band energies, 2 runs (8 atoms, 275 k-points): 27 s (bands at 49 k-points) and 44 s (bands at 120 k-points) on 4 vCPUs (Intel Xeon).", "r²SCAN single point with band energies (8 atoms, 275 k-points, bands at 320 k-points): 29 s on 16 vCPUs (Intel Xeon).", "BoltzTraP2, band interpolation and Boltzmann transport, 2 runs (8 atoms, 7 bands): 8 s (120 irreducible k-points) and 10 s (49 irreducible k-points) on 4 vCPUs (AMD EPYC).", "Together these used 14 vCPU-minutes."]}}